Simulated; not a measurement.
{"formula": "LaPt3Si2", "space_group": "C2/m", "property": "optical response and colour of a metal", "method": {"name": "r²SCAN", "program": "dft", "known_error": "In our tests on 21 metals, its reflectance near 633 nm missed the measured one by 4 percentage points in the median, but by 19 to 28 in copper, TiN and AuAl₂, and in an earlier test by 38 in VN."}, "notes": ["The spectrum is that of independent particles, without local fields or spin–orbit coupling. The free electrons' damping isn't calculated, but taken as 0.1 eV. The transitions between bands are smeared by 0.1 eV, and their lifetimes, which would smooth peaks and dips, are left out.", "A reflectance is a flat surface's at normal incidence, and the colour is that of its mirror reflection in daylight. They and ε are means over polarisations. The film is free-standing and has that mean ε, and the sunlight is AM1.5G. The sphere is far smaller than the wavelength, and a value for a range is a mean over photon energy.", "r²SCAN misplaces the f levels of La, so the transitions from or to them are unreliable.", "The lowest plasmon is taken as the first energy at which ε₁ rises through zero with an ε₂ under 2, or under 5 if that zero is sharp. The strongest peak of energy loss can lie far higher. Over 8 eV ε₁ often grazes zero, so the plasmon can be many eV wide, and another zero could have counted. Its energy hasn't been tested against measurement."], "values": {"unscreened_plasma_energy_of_free_electrons_eV": 2.73, "least_unscreened_plasma_energy_over_polarisations_eV": 1.95, "polarisation_of_plasmon_and_onset": "in the direction in which the crystal conducts best", "lowest_plasmon_eV": 15.39, "interband_onset_eV": null, "reflectance_percent": {"450 nm": 40, "550 nm": 52, "633 nm": 56, "650 nm": 57}, "permittivity_at_633_nm": {"ε1": -3.9, "ε2": 14}, "interband_ε2": {"0.5 eV": 89, "0.75 eV": 65, "1 eV": 49, "1.25 eV": 33, "1.5 eV": 22, "2 eV": 14, "3 eV": 10, "5 eV": 8.4}, "plasmonic_quality_−ε1/ε2_at_633_nm": 0.27, "colour_CIELAB": {"L*": 77, "a*": -1, "b*": 11, "C*": 11}, "sunlight_absorbed_by_an_opaque_piece_percent": 42, "daylight_through_a_10_nm_film_percent": 33, "width_of_hyperbolic_range_eV": 0.0, "absorption_of_a_small_sphere_in_water_um2_per_um3": {"400 to 700 nm": 20, "700 to 1350 nm": 4.9}, "mean_interband_ε2_from_800_to_2500_nm": 49}, "structure": {"cell": {"a": 15.065, "b": 4.113, "c": 7.631, "beta": 113.32}, "sites": [["La", "4i", 0.1577, 0, 0.0816], ["Pt", "4i", 0.0296, 0, 0.3403], ["Pt", "4i", 0.3213, 0, 0.5801], ["Pt", "4i", 0.3829, 0, 0.2724], ["Si", "4i", 0.1738, 0, 0.6356], ["Si", "4i", 0.4859, 0, 0.8318]], "relaxed_in": "r²SCAN", "starting_structure": "a calculated one from the Alexandria database"}, "ground_state": {"method": "r²SCAN", "program": "dft", "energy_above_hull_meV_per_atom": 90, "magnetic_order": "none"}, "notes_on_the_results": {"notes": ["The free electrons' plasma energy is 2.73 eV (3.3 along b, 2.7 at 14° from a and 2.0 at 37° from c). The plasmon is given for light polarised in the direction in which the crystal conducts best. That polarisation's ε₁ first rises through zero at 2.86 eV, but with an ε₂ of 8.2 that is too damped to count as a plasmon. The lowest zero that is sharp, or has little loss, is the plasmon at 15.39 eV.", "For light polarised in the direction in which the crystal conducts best, the ε₂ of the transitions between bands is already over 1 at 0.3 eV, the lowest energy that is looked at, so no onset is given. A clear window, in which it stays under 1 just above the plasmon, is looked for only where the plasmon lies under 5 eV.", "At 633 nm, by axis, ε is −8.4 + 15i along b, −7.9 + 14i at 18° from a and 4.7 + 14i at 42° from c. Depending on the polarisation, the reflectance runs from 43 to 63%, a contrast of 19 points by the unrounded values.", "The absorption of a small sphere of it in water has no strong, clear peak between 0.5 and 5 eV, but rises to 49 μm² per μm³ by 5 eV. The sphere's plasmon needs ε₁ near −3.5 and a small ε₂.", "From 0.3 eV, the lowest energy that is looked at, to 2.85 eV, ε₁ is negative for one polarisation and positive for another, and that is the widest of several such stretches. But to count as hyperbolic it has to be larger in size than ε₂ in both, and no such range is 0.05 eV wide. Within that stretch it comes nearest at 2.20 eV, where ε is −5.6 + 12i along b and 5.5 + 14i at 44° from c."]}, "run_times": {"this_property": ["r²SCAN single point with independent-particle optics (12 atoms, 324 k-points, 162-point k-mesh for the optics, 192 bands, k·p interpolation between the k-points): 54 s on 16 vCPUs (AMD EPYC)."]}}